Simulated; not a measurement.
{"molecule": "HfF2", "what": "The cross section and rate for the ionisation of hafnium difluoride by electrons, with its polarisability, in the gas", "formula": "F2Hf", "about": "Each species is calculated as one molecule in vacuum, in its lowest form found. Molecules are chosen to fill series, and some have never been made.", "series": ["The ions of MF2, in the gas", "The ions of HfFX, in the gas", "The ions of HfX2, in the gas", "The ions of HfCpₙF2, in the gas", "The ions of HfCp₂₋ₙFₙ, in the gas", "The ions of HfHₙF2, in the gas", "The ions of HfH₂₋ₙFₙ, in the gas", "The ions of HfMe₂₋ₙFₙ, in the gas", "The ions of HfFₙ, in the gas", "The ions of HfF2Clₙ, in the gas", "The ions of HfF₂₋ₙClₙ, in the gas", "The ions of HfF₂₋ₙ(NH2)ₙ, in the gas", "The ions of HfF2(NMe2)ₙ, in the gas", "The ions of HfF₂₋ₙ(NMe2)ₙ, in the gas", "The ions of HfF2(OH)ₙ, in the gas", "The ions of HfF₂₋ₙ(OH)ₙ, in the gas"], "method": {"structure": "The lowest form found of the neutral, a singlet, from starts that the learned potential OrbMol-v2 proposed. It was relaxed in ωB97X-D3(BJ), in PySCF.", "cross_section": "The binary-encounter-Bethe (BEB) model of Kim and Rudd (Phys. Rev. A 50, 3954), a formula with no fitted constant, on the binding and kinetic energies of Hartree–Fock orbitals from PySCF 2.15.1. Those are in def2-TZVP. The level with the largest share (100%) of the orbital that ωB97X-D3(BJ)'s ion lacks is moved to ωB97M-V's vertical ionisation energy, as is any that lies above that, and the others keep Hartree–Fock's energies, which are often too deep. The rates depend strongly on those levels, so they're rougher than the peak. It's the total over all the ions that a collision gives, but leaves out excitation followed by autoionisation. Orbitals of like energies are listed together. Atoms beyond Ne have that basis uncontracted, and SBKJC core potentials, after Huo and Kim (Chem. Phys. Lett. 319, 576). Ionisation from those cores is left out.", "on_G₀W₀'s_levels": "The same sum, on ωB97X-D3(BJ)'s orbitals in that basis, with their binding energies from PySCF's G₀W₀ (density-fitted, by analytic continuation), and with no level moved. Each estimates a band of the photoelectron spectrum, without spin–orbit coupling, though beyond about 20 eV a real band often breaks up into satellites. Levels that DFT puts deeper than 40 eV only keep DFT's energies, and are marked so. A level's make-up is Löwdin's, in the free atoms' orbitals.", "dipole_and_polarisability": "ωB97M-V without its VV10 term, in PySCF, with all electrons in x2c-TZVPPall and diffuse functions. The polarisability is the electronic part alone, from the dipole in small static fields."}, "checks_against_measurements": ["On 1 measured peak cross section of a transition metal's compound, BEB on Hartree–Fock's levels is off by 0.30 Å² (2.0%), but that is too few to judge. BEB on G₀W₀'s levels is off by 9.7%.", "The rates, and the cross sections away from the peak, aren't checked.", "On 23 measured first photoelectron bands of transition metals' compounds (mostly closed shells), G₀W₀ is off by a mean of 0.25 eV (2.6%) and at most 0.7 eV, which passes the limit of 5% that was set beforehand. Their deeper levels aren't checked.", "On 16 measured polarisabilities (of hydrides, halides, three metallocenes and OsO4), ωB97M-V is off by a mean of 0.31 Å³ (3.6%), which passes the limit of 6% that was set beforehand, as do its trends. It had no case like this one, so this counts as unchecked."], "vertical_ionisation_energy_eV": {"ωB97M-V": 8.05, "PBE0-D3(BJ)": 7.84, "r²SCAN-D4": 7.84, "B2GP-PLYP-D3(BJ)": 7.94, "CCSD(T)": 8.1}, "Hartree–Fock_orbitals_[binding_eV,kinetic_eV,electrons]": [[7.5, 16.0, 2, "moved to the ionisation energy"], [17.3, 81.9, 6], [17.7, 78.2, 2], [18.0, 80.6, 2], [18.8, 80.3, 2], [40.7, 101.0, 2], [42.0, 102.6, 2], [46.9, 45.6, 4], [48.3, 50.7, 2], [83.7, 33.3, 2], [715.1, 1013.4, 4]], "BEB_cross_section_Å²": {"10 eV": 0.647, "12 eV": 1.25, "15 eV": 1.93, "20 eV": 2.9, "30 eV": 4.5, "50 eV": 5.73, "70 eV": 6.13, "100 eV": 6.13, "200 eV": 5.19, "500 eV": 3.26, "1000 eV": 2.04}, "its_peak": {"eV": 82, "Å²": 6.18}, "BEB_rate_coefficient_for_Maxwellian_electrons_m³_per_s": {"kT = 2 eV": {"value": 6.2e-16, "with_the_methods'_highest_and_lowest_ionisation_energies": [6e-16, 7.2e-16]}, "kT = 3 eV": {"value": 3.2e-15, "with_the_methods'_highest_and_lowest_ionisation_energies": [3.1e-15, 3.5e-15]}, "kT = 5 eV": {"value": 1.4e-14, "with_the_methods'_highest_and_lowest_ionisation_energies": [1.3e-14, 1.5e-14]}, "kT = 10 eV": {"value": 5.2e-14, "with_the_methods'_highest_and_lowest_ionisation_energies": [5.1e-14, 5.4e-14]}}, "on_G₀W₀'s_levels": {"G₀W₀_levels_[binding_eV,kinetic_eV,electrons,make-up]": [[7.7, 17.4, 2, "71% Hf 6s, 23% Hf 5d"], [15.2, 83.1, 6, "96% F 2p"], [15.5, 78.2, 2, "88% F 2p"], [15.9, 80.7, 2, "87% F 2p"], [16.5, 80.5, 2, "88% F 2p"], [35.3, 107.5, 2, "87% F 2s"], [36.2, 106.4, 2, "86% F 2s"], [43.0, 44.6, 6, "95% Hf 5p", "DFT's"], [75.2, 33.7, 2, "99% Hf 5s", "DFT's"], [673.7, 1012.9, 4, "100% F 1s", "DFT's"]], "BEB_cross_section_Å²": {"8 eV": 0.0845, "10 eV": 0.787, "12 eV": 1.4, "15 eV": 2.09, "20 eV": 3.49, "30 eV": 5.3, "50 eV": 6.71, "70 eV": 7.14, "100 eV": 7.11, "200 eV": 5.96, "500 eV": 3.72, "1000 eV": 2.32}, "its_peak": {"eV": 82, "Å²": 7.18}, "BEB_rate_coefficient_for_Maxwellian_electrons_m³_per_s": {"kT = 2 eV": 7.5e-16, "kT = 3 eV": 3.7e-15, "kT = 5 eV": 1.6e-14, "kT = 10 eV": 6.1e-14}, "agreement": "Its first level, at 7.75 eV, is 3% below ωB97M-V's vertical ionisation energy without its spin–orbit shift. Its peak is 16% above that on Hartree–Fock's levels, and its rate at kT = 3 eV is 18% above theirs."}, "in_ωB97M-V": {"dipole_moment_D": 1.17, "mean_polarisability_Å³": 9.96}, "atoms_in_ωB97X-D3(BJ)_Å": "Hf 0.000 0.000 0.000; F -0.389 0.522 1.775; F 1.225 -1.296 -0.627", "run_times": ["ωB97X-D3(BJ) relaxations of a neutral species, with its vibrations, and its single points in four functionals and with spin–orbit coupling, and its ions at that structure, its Hartree–Fock orbitals and its dipole in small fields, in PySCF (3 atoms): 363 s on 4 vCPUs (AMD EPYC).", "a repeat of a neutral's Hartree–Fock orbitals, in PySCF (3 atoms): 7 s on 16 vCPUs (AMD EPYC).", "ωB97X-D3(BJ) single points of a neutral and its cation, with the neutral's Hartree–Fock orbitals and G0W0 levels, in PySCF (3 atoms): 30 s on 4 vCPUs (AMD EPYC)."]}